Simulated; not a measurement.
{"formula": "Mn3Pd12Ge", "space_group": "P4/mmm", "property": "relaxed structure and formation energy", "method": {"name": "r²SCAN", "program": "dft", "known_error": "On magnetic metals in our tests, it missed measured formation enthalpies by 0.08 eV per atom and volumes by 2% on average. Its competing phases and elements may have used any of our builds. Put on one zero, their energies agreed within 0.13 meV per atom in nine of ten, but about one magnetic run in fifty ended in another state."}, "notes": ["A learned potential took the relaxation's first steps, and DFT finished it. No distortion of lower symmetry was looked for, except any that an order of spins or orbitals brings, so the crystal may be unstable against one.", "The hull is built from a list of measured and predicted phases of these elements, in the same method. Most of those were relaxed by a learned potential and then loosely by DFT, which in a few left the potential's cell as it was.", "In our tests the cohesive energies of 22 transition metals missed by 0.4 eV per atom on average, and a compound carries its elements' errors in proportion.", "The states at the Fermi level are averaged over about 0.1 eV.", "A label such as Mn1 counts that element's sites, in the structure's order.", "Our list of phases has no other structure of this formula, so none was compared.", "r²SCAN can give a metal moments that are too large, or that the real one lacks, and can choose the wrong order."], "caution": "Some of these results are doubtful; see the notes after them.", "values": {"formation_energy_eV_per_atom": -0.354, "energy_above_hull_meV_per_atom": 29, "cohesive_energy_eV_per_atom": 4.28, "band_gap_eV": 0.0, "states_at_fermi_level_per_eV_per_atom": 0.77, "unenhanced_sommerfeld_coefficient_mJ_per_K2_per_mol_of_atoms": 1.82, "density_g_per_cm3": 10.6, "volume_Å3_per_atom": 14.83, "magnetic_order": "ferromagnetic", "kind_of_order_is_decided_in_this_method": false, "net_moment_μB_per_formula_unit": 14.92, "dimensions_of_bonding": 3, "is_polar": false, "nearest_neighbours_Å": {"Pd–Ge": 2.74, "Pd–Pd": 2.74, "Mn–Pd": 2.76}, "neighbours": {"Mn1 and Mn2": "12 Pd at 2.76 to 2.77 Å [cuboctahedron]", "Pd1, Pd3 and Pd4": "8 Pd at 2.76 to 2.77 Å and 4 Mn at 2.76 Å [cuboctahedron]", "Pd2": "8 Pd at 2.74 Å and 4 Ge at 2.76 Å [cuboctahedron]", "Pd5": "8 Pd (2 at 2.74, 4 at 2.76 and 2 at 2.77 Å), 2 Ge at 2.74 Å and 2 Mn at 2.77 Å [cuboctahedron]", "Ge": "12 Pd (8 at 2.74 and 4 at 2.76 Å) [cuboctahedron]"}, "shortest_distances_of_other_pairs_Å": {"Mn–Ge": 3.88, "Mn–Mn": 3.89, "Ge–Ge": 3.91}, "lowest_mixture_of_other_formulas": [{"formula": "MnPd3", "space_group": "I4/mmm", "share_of_atoms": 0.75, "formation_energy_eV_per_atom": -0.364, "structure_is_from": "the Materials Project"}, {"formula": "Pd3Ge", "space_group": "Pnma", "share_of_atoms": 0.25, "formation_energy_eV_per_atom": -0.439, "structure_is_by_analogy": true}], "energy_above_that_mixture_meV_per_atom": 29}, "structure": {"cell": {"a": 3.906, "c": 15.553}, "sites": [["Mn", "1a", 0, 0, 0], ["Mn", "2g", 0, 0, 0.2504], ["Pd", "1c", 0.5, 0.5, 0], ["Pd", "1d", 0.5, 0.5, 0.5], ["Pd", "2h", 0.5, 0.5, 0.251], ["Pd", "4i", 0, 0.5, 0.1252], ["Pd", "4i", 0, 0.5, 0.3769], ["Ge", "1b", 0, 0, 0.5]], "relaxed_in": "r²SCAN", "before_relaxation": {"source": "a calculated one from the Alexandria database", "space_group": "P4/mmm", "cell": {"a": 3.93, "c": 15.661}, "sites": [["Mn", "1a", 0, 0, 0], ["Mn", "2g", 0, 0, 0.2495], ["Pd", "1c", 0.5, 0.5, 0], ["Pd", "1d", 0.5, 0.5, 0.5], ["Pd", "2h", 0.5, 0.5, 0.2505], ["Pd", "4i", 0, 0.5, 0.125], ["Pd", "4i", 0, 0.5, 0.3758], ["Ge", "1b", 0, 0, 0.5]]}}, "notes_on_the_results": {"notes": ["The formation energy is relative to antiferromagnetic δ-Mn (lower in r²SCAN than its usual form), fcc Pd (ferromagnetic in r²SCAN, unlike the real metal; the moments lower that metal by about 10 meV per Pd atom) and diamond Ge.", "The relaxed crystal is itself among the listed phases, one from Alexandria.", "The magnetic order is undecided, since the lowest states are too close to rank with confidence."]}, "run_times": {"relaxation_and_ground_state": ["The learned potential PET-OMat, first guess at the structure, which DFT may not use (16 atoms): 7 s on 4 vCPUs (Intel Xeon).", "r²SCAN single point, 3 runs (16 atoms, spin-polarised): from 14 s (32 k-points) to 36 s (200 k-points, light settings) on 4 vCPUs (AMD EPYC), summing to 79 s.", "r²SCAN single point, 18 runs (spin-polarised): from 11 s (16 atoms, 243 k-points, light settings) to 1.9 min (64 atoms, 64 k-points, light settings) on 16 vCPUs, summing to 11 min.", "r²SCAN relaxation (16 atoms, 196 k-points, spin-polarised, 5 steps): 25 s on 16 vCPUs (AMD EPYC).", "r²SCAN single point with band energies (16 atoms, 1,152 k-points, bands at 111 k-points, spin-polarised): 75 s on 16 vCPUs (AMD EPYC).", "Together these used 3.6 vCPU-hours."]}}